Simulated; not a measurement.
{"formula": "PmInSnBr6", "space_group": "P-31c", "property": "effective masses", "method": {"name": "r²SCAN+rVV10 without spin–orbit coupling or phonons, as the bare bands' conductivity masses, averaged over each edge's carriers at 300 K", "program": "Our DFT code and BoltzTraP2 26.3.1", "known_error": "We have no test with 4f electrons in the core, and in our tests against HSE06 with spin–orbit coupling, r²SCAN's mean masses were 8% off for the electrons of 12 semiconductors and 13% off for the holes of nine, which were mostly too light."}, "notes": ["A carrier's mass is the harmonic mean over directions.", "The distance to the next band is the least at one k-point, among the states within 0.1 eV of the edge.", "Spin–orbit coupling on its heavy atoms can change the masses markedly.", "Real 4f levels, which are left out, can lie within the gap, and then take the place of a band edge.", "Coordinates of k are in the reciprocal axes of the conventional cell.", "The remaining notes are on the crystal's structure and ground state.", "Pm is calculated as trivalent, with its 4f electrons held in the core, so their moment and levels are left out. Its PAW file is pslibrary's, regenerated with an added f projector that was set by agreement with VASP.", "The gap in r²SCAN+rVV10 is usually too narrow, but the 4f levels that are left out, above all Pr's and Tb's, can really lie inside a wide gap, and make the real one narrower still.", "The ground state's values with spin–orbit coupling are our DFT code's without it, plus the changes that VASP finds in r²SCAN, since our DFT code can't add it with our PAW files that hold 4f electrons in the core."], "structure": {"cell": {"a": 7.546, "c": 13.448}, "sites": [["Pm", "2c", "1/3", "2/3", 0.25], ["In", "2b", 0, 0, 0], ["Sn", "2d", "2/3", "1/3", 0.25], ["Br", "12i", 0.0089, 0.3689, 0.1271]], "relaxed_in": "r²SCAN+rVV10", "starting_structure": "a calculated one from the Alexandria database"}, "values": {"electron_mass_mₑ": 1.9, "electron_masses_by_direction_mₑ": {"in the ab plane": 2.5, "along c": 1.3}, "electron_density_of_states_mass_mₑ": 4.8, "effective_density_of_conduction_states_at_300_K_per_cm3": 2.7e+20, "conduction_bottom_at": "near k = (0.36, 0.27, 0.11)", "distance_to_the_next_conduction_band_eV": 0.0, "hole_mass_mₑ": 0.79, "hole_masses_by_direction_mₑ": {"in the ab plane": 0.71, "along c": 1.0}, "hole_density_of_states_mass_mₑ": 0.76, "effective_density_of_valence_states_at_300_K_per_cm3": 1.7e+19, "valence_top_at": "Γ", "distance_to_the_next_valence_band_eV": 0.21}, "ground_state": {"method": "r²SCAN+rVV10", "program": "our DFT code", "energy_above_hull_meV_per_atom": 61, "magnetic_order_without_4f_moments": "none"}, "run_times": {"this_property": ["Our DFT code, r²SCAN+rVV10 single point with band energies, 6 runs (18 atoms, 18 k-points): from 4 s (bands at 12 k-points) to 63 s (bands at 320 k-points) on 16 vCPUs, summing to 3.4 min.", "Our DFT code, r²SCAN+rVV10 single point with band energies (18 atoms, 18 k-points, bands at 1 k-point): 15 s on 4 vCPUs (Intel Xeon).", "BoltzTraP2, band interpolation and Boltzmann transport (18 atoms, 10 bands, 535 irreducible k-points): 10 s on 4 vCPUs (AMD EPYC).", "Together these used 56 vCPU-minutes."]}}